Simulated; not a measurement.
{"formula": "Ba4SrTe5", "space_group": "I4/mmm", "property": "dielectric response", "method": {"name": "r²SCAN perturbation theory for the field, and r²SCAN+rVV10 finite displacements for the vibrations, at 0 K", "program": "dft", "known_error": "In our tests against measurements, in r²SCAN, electronic permittivities of main-group and closed-shell compounds were typically 4% too high (65 crystals), and static ones under 20 were 4% off (85, mostly measured at room temperature)."}, "notes": ["The indices and the reflectance, at normal incidence, hold well below the gap and above the vibrations, and the polarisability is by Clausius and Mossotti's relation. A single permittivity is a mean over directions, and the single index and the reflectance follow from the mean electronic permittivity. The principal indices are listed lowest first, and the birefringence is their spread.", "Tensors have x along a and y in the plane of a and b, and a Born tensor is that of the atom at its site's listed position, with a row for each direction of the field. An element's sites are numbered in the structure's order.", "The listed frequencies are harmonic, at Γ and transverse, with each degenerate set given once. Stability away from Γ wasn't calculated.", "The values leave out spin–orbit coupling.", "The remaining notes are on the crystal's structure and ground state.", "The gap in r²SCAN+rVV10 is typically 20 to 30% too narrow, by our tests.", "With spin–orbit coupling a gap in r²SCAN+rVV10 is usually too narrow, so it needn't be nearer the real one than the gap without."], "values": {"static_permittivity": 11.2, "electronic_permittivity": 5.38, "ionic_permittivity": 5.85, "refractive_index": 2.32, "principal_refractive_indices": [2.319, 2.32, 2.32], "birefringence": 0.001, "reflectance_below_the_gap": 0.158, "electronic_polarisability_Å3_per_formula_unit": 59.6, "static_permittivity_tensor": [[11.3, 0, 0], [0, 11.3, 0], [0, 0, 11.0]], "electronic_permittivity_tensor": [[5.38, 0, 0], [0, 5.38, 0], [0, 0, 5.38]], "born_charges_e": [{"site": "Ba1", "mean": 2.53, "tensor": [[2.53, 0, 0], [0, 2.53, 0], [0, 0, 2.51]]}, {"site": "Ba2", "mean": 2.51, "tensor": [[2.51, 0, 0], [0, 2.51, 0], [0, 0, 2.53]]}, {"site": "Sr", "mean": 2.4, "tensor": [[2.4, 0, 0], [0, 2.4, 0], [0, 0, 2.42]]}, {"site": "Te1", "mean": -2.45, "tensor": [[-2.41, 0, 0], [0, -2.41, 0], [0, 0, -2.54]]}, {"site": "Te2", "mean": -2.49, "tensor": [[-2.5, 0, 0], [0, -2.5, 0], [0, 0, -2.48]]}, {"site": "Te3", "mean": -2.52, "tensor": [[-2.54, 0, 0], [0, -2.54, 0], [0, 0, -2.49]]}], "infrared_active_frequencies_cm-1": [27, 43, 69, 80, 88, 100, 104, 107, 113, 134], "permittivity_that_each_adds": [0.0, 0.04, 0.0, 0.11, 1.36, 1.62, 2.32, 0.24, 0.02, 0.12], "other_optical_frequencies_cm-1": [26, 40, 68, 78, 101, 106, 107, 121], "highest_polar_longitudinal_frequency_cm-1": 151}, "structure": {"cell": {"a": 4.92, "c": 34.728}, "sites": [["Ba", "4e", 0, 0, 0.199], ["Ba", "4e", 0, 0, 0.4013], ["Sr", "2a", 0, 0, 0], ["Te", "2b", 0, 0, 0.5], ["Te", "4e", 0, 0, 0.0973], ["Te", "4e", 0, 0, 0.3001]], "relaxed_in": "r²SCAN+rVV10", "starting_structure": "a calculated one from the Alexandria database"}, "ground_state": {"method": "r²SCAN+rVV10", "program": "dft", "energy_above_hull_meV_per_atom": 11, "magnetic_order": "none"}, "notes_on_the_results": {"notes": ["Of the 5.85 that the ions add to the mean permittivity, 2.32 comes from the vibration at 104 cm⁻¹ (kinetic energy 52% Te and 48% Ba), 1.62 from that at 100 cm⁻¹ (50% Te, 39% Ba and 11% Sr) and 1.36 from that at 88 cm⁻¹ (64% Sr and 36% Te). The lowest vibration that adds 0.1 or more is at 80 cm⁻¹ (61% Te and 30% Ba), and adds 0.11. The polar vibrations' mean frequency, weighted by what each adds and taken over inverse squares, is 99 cm⁻¹.", "The lowest optical vibration's kinetic energy is 53% Ba and 47% Te, and the highest one's 47% Te, 35% Sr and 17% Ba.", "The structure's symmetry forbids piezoelectricity.", "The remaining notes are on the crystal's structure and ground state.", "Another structure of this formula, one built by analogy with a form of Ba₄CaTe₅, in space group R-3m, lies 6 meV per atom below the crystal."]}, "run_times": {"this_property": ["r²SCAN+rVV10 finite-difference Γ-point phonons with their ground state (10 atoms, 49 k-points): 47 s on 16 vCPUs (Intel Xeon).", "r²SCAN DFPT permittivity and Born charges with their ground state (10 atoms, 49 k-points, further k-points of its own for the field's response): 45 s on 16 vCPUs (Intel Xeon).", "Together these used 25 vCPU-minutes."]}}